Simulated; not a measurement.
{"formula": "PbPdTeO6", "space_group": "P-31c", "property": "spin–orbit splittings at the band edges", "method": {"name": "r²SCAN with spin–orbit coupling", "program": "dft", "known_error": "In our tests on 11 semiconductors with no atom heavier than tellurium, r²SCAN's split-off energies were typically 5% under the measured ones (in Carrier and Wei, arXiv:cond-mat/0403409), while its gaps are usually too narrow, and its spin splittings have had only one test against measurement (Sakano et al., arXiv:1205.3005)."}, "notes": ["The bands, and so the gap, were made self-consistent with spin–orbit coupling, with no atom moved.", "The crystal has an inversion, which with time reversal keeps every level twofold, so no band's spins are split.", "Coordinates of k are in the reciprocal axes of the conventional cell.", "The remaining notes are on the crystal's structure and ground state.", "In our tests on compounds of Rh, Ir, Pd, Pt or Au with oxygen or a halogen, the gap in r²SCAN was typically 30 to 50% narrower than HSE06's, which may itself be too wide."], "values": {"r²SCAN_gap_without_the_coupling_eV": 1.54, "r²SCAN_gap_with_the_coupling_eV": 1.51, "valence_top_at": "Γ", "conduction_bottom_at": "near k = (0.28, 0.28, 0.28)", "valence_spin_splitting_meV": 0, "valence_spin_splitting_coefficient_α_eV_Å": 0, "conduction_spin_splitting_meV": 0, "conduction_spin_splitting_coefficient_α_eV_Å": 0}, "structure": {"cell": {"a": 5.213, "c": 10.856}, "sites": [["Pb", "2b", 0, 0, 0], ["Pd", "2c", "1/3", "2/3", 0.25], ["Te", "2d", "2/3", "1/3", 0.25], ["O", "12i", 0.0087, 0.3758, 0.6499]], "relaxed_in": "r²SCAN", "starting_structure": "a calculated one from the Alexandria database"}, "ground_state": {"method": "r²SCAN", "program": "dft", "energy_above_hull_meV_per_atom": 0, "magnetic_order": "none"}, "notes_on_the_results": {"notes": ["Without the coupling, neither edge is a threefold level that lies clear of the other bands, so no split-off energy is given."]}, "run_times": {"this_property": ["r²SCAN+SOC single point with band energies (18 atoms, 48 k-points, with a search for the band edges over many further k-points): 7 s on 16 vCPUs (AMD EPYC)."]}}